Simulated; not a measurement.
{"formula": "MnRhSn", "space_group": "P6_3/mmc", "property": "Bader charges", "method": {"name": "r²SCAN, with Bader's analysis of the density", "program": "our DFT code", "known_error": "In our tests on over 100 crystals, our DFT code's and VASP's mean charges of an element differed by 0.01 e in the median, and by about 0.3 e at most, in perchlorates, where our DFT code's match a calculation with all the electrons."}, "notes": ["A Bader charge is not an oxidation state: in a salt it's usually smaller, and in an alloy it also counts how the atoms share the space.", "Our own script averages the atoms' charges, and gives any maximum of the density on a bond between two like atoms of a non-metal or metalloid to those atoms.", "Electrons between the atoms, as in an electride, count as an atom's unless the density has a maximum there.", "The values leave out spin–orbit coupling.", "The remaining notes are on the crystal's structure and ground state.", "r²SCAN can give a metal moments that are too large, or that the real one lacks, and can choose the wrong order.", "r²SCAN's large moments on Mn made several metals' volumes over 5% too large in our tests."], "caution": "The crystal's structure or ground state is in some doubt; see the notes after the results.", "structure": {"cell": {"a": 4.521, "c": 5.63}, "sites": [["Mn", "2a", 0, 0, 0], ["Rh", "2c", "1/3", "2/3", 0.25], ["Sn", "2d", "1/3", "2/3", 0.75]], "relaxed_in": "r²SCAN", "starting_structure": "a calculated one from the Alexandria database"}, "values": {"mean_charges_e": {"Mn": 0.72, "Rh": -1.01, "Sn": 0.3}, "mean_basin_volumes_Å3": {"Mn": 12.4, "Rh": 19.4, "Sn": 18.0}}, "ground_state": {"method": "r²SCAN", "program": "our DFT code", "energy_above_hull_meV_per_atom": 27, "magnetic_order": "ferromagnetic"}, "notes_on_the_results": {"notes": ["The remaining notes are on the crystal's structure and ground state.", "Learned potentials relaxed some other structures of this formula and put them higher, and DFT didn't calculate them, so one may still be lower."]}, "run_times": {"this_property": ["Our DFT code, r²SCAN single point with Bader charges (6 atoms, 1,296 k-points, spin-polarised): 1.9 min on 4 vCPUs (AMD EPYC)."]}}